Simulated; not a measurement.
{"reaction": "SeHEt → SeH2 + C2H4", "what": "β-Hydride elimination from Et in ethylhydridoselenium, in the gas", "ligands": {"Et": "ethyl"}, "about": "Each species is calculated as one uncharged molecule in vacuum, in its lowest form found, whatever its form in a real solid, liquid or vapour. Molecules are chosen to fill series, and some have never been made.", "series": ["β-Hydride elimination from Et in MHEt, in the gas", "β-Hydride elimination from X in SeHX, in the gas"], "method": {"program": "The DFT code, in Gaussian basis sets, with all electrons and scalar relativity (X2C).", "structures": "Shapes, conformers and spins were searched with the learned potential OrbMol-v2. The lowest few of each spin were then relaxed in PBE0-D3(BJ), which also gave the harmonic vibrations. That used x2c-TZVPPall on C and H, and the energies' basis on other atoms.", "energies": "Single points on those structures, each with a search for lower electronic states, in x2c-TZVPPall (quadruple zeta from K on) with added diffuse functions, and with no counterpoise correction. Open shells are unrestricted, and so is a singlet where that lowers it. Each species has the spin that is lowest in ωB97M-V, which is the main method. ωB97M(2) is a double hybrid.", "CCSD(T)": "On restricted Hartree–Fock orbitals, in x2c-TZVPPall, plus MP2's change on going to x2c-QZVPPall with added diffuse functions. Hf to Hg instead have cc-pwCVTZ-PP and cc-pwCVQZ-PP, with core potentials. The valence is correlated, with any shells just under it, and the rest is frozen. It isn't extrapolated to a complete basis.", "thermal_terms": "An ideal gas at 1 bar, of rigid rotors with PBE0-D3(BJ)'s unscaled harmonic vibrations. The entropy of modes under about 100 cm⁻¹ is damped by Grimme's formula. Only one conformer counts, so entropies and free energies of floppy molecules are rough. All the methods share these terms, and the spin–orbit shift.", "charges_and_bond_orders": "Intrinsic charges and spin populations come from the DFT code's own form of intrinsic atomic orbitals, and bond orders are Wiberg–Mayer indices in similar orbitals.", "spin_orbit_coupling": "Only degenerate radicals' first-order lowering is counted, from their PBE0 orbitals, or for a free atom from the DFT code's built-in PBE atom."}, "check_against_measurements": "This kind of step is unchecked, as the check had no such case. On 16 measured enthalpies of reductive elimination (of H2, CH4, SiH4 or a halogen, mostly from groups 13 and 14), ωB97M-V is off by a mean of 11 kJ/mol (3.7%), and passes the marks that were set beforehand.", "check_of_the_search": "Of 139 random reactions that were searched again, with 2.5 times the effort and other random starts, 0 of 263 species and 2 of 32 saddles came out over 4 kJ/mol lower. The largest fall in a barrier was 41 kJ/mol (13%). The reaction enthalpies moved by a mean of 0.1 kJ/mol (0.04%). That leaves out 1 whose repeat hadn't ended.", "products_less_reactants": {"enthalpy_at_298_K_kJ_per_mol": {"ωB97M-V": 86.5, "PBE0-D3(BJ)": 101.6, "r²SCAN-D4": 92.7, "ωB97M(2)": 89.6, "CCSD(T)": 84.1}, "agreement": "The 5 values agree on its sign. They span 17 kJ/mol, or 20% of ωB97M-V's.", "its_parts_kJ_per_mol": {"ωB97M-V electronic energy": 104.2, "spin–orbit shift": 0.0, "PBE0-D3(BJ) zero-point energy": -22.9, "heating to 298 K": 5.2}, "PBE0-D3(BJ)_entropy_at_298_K_J_per_mol_K": 134, "ωB97M-V_Gibbs_energy_at_1_bar_kJ_per_mol": {"298 K": 47, "500 K": 20, "700 K": -7}, "D3(BJ)_dispersion's_part_of_PBE0's_value_kJ_per_mol": 6.9}, "barrier": {"path": "One step, in the reactant's spin, in which a hydrogen moves from the ligand's β carbon to the centre, through a four-membered ring. No other mechanism was searched, and one may be faster.", "search": "It's the lowest found in 16 tries with the learned potential OrbMol-v2, refined in PBE0-D3(BJ). It was followed downhill to both sides in PBE0-D3(BJ) too.", "check_against_measurements": "This reaction counts as unchecked, as the check had too few cases like it. A check on 9 measured activation energies (of β-hydride elimination from alkyls of B, Al and Ga, and of the decay of SiH4, Si2H6 and GeH4) missed its marks, as only 5 gave a saddle in PBE0. With ωB97M-V added for such saddles, 9 of the same cases give one, and ωB97M-V is off by a mean of 10 kJ/mol (6.3%), and most on Si2H6, whose saddle lies under its products. Its changes between like molecules are 83% off, and too few are clear for a verdict.", "from_the_separate_reactants_to_the_saddle_without_tunnelling": {"enthalpy_at_298_K_kJ_per_mol": {"ωB97M-V": 266.3, "PBE0-D3(BJ)": 248.2, "r²SCAN-D4": 230.4, "ωB97M(2)": 267.3, "CCSD(T)": 251.0}, "agreement": "The 5 values agree on its sign. They span 37 kJ/mol, or 14% of ωB97M-V's.", "its_parts_kJ_per_mol": {"ωB97M-V electronic energy": 286.3, "spin–orbit shift": 0.0, "PBE0-D3(BJ) zero-point energy": -19.9, "heating to 298 K": -0.1}, "PBE0-D3(BJ)_entropy_at_298_K_J_per_mol_K": -6, "ωB97M-V_Gibbs_energy_at_1_bar_kJ_per_mol": {"298 K": 268, "500 K": 269, "700 K": 270}, "D3(BJ)_dispersion's_part_of_PBE0's_value_kJ_per_mol": 0.0}, "saddle_in_PBE0-D3(BJ)": {"imaginary_wavenumber_cm⁻¹": 927, "breaking": [{"bond": "C–H", "length_Å": 1.296, "order": 0.51}, {"bond": "Se–C", "length_Å": 2.72, "order": 0.53}], "forming": [{"bond": "Se–H", "length_Å": 1.805, "order": 0.44}], "moving_hydrogen's_intrinsic_charge_e": 0.19, "centre's_intrinsic_charge_e": -0.32, "atoms_Å": "Se 0.000 0.000 0.000; H -0.595 0.045 -1.363; C 0.531 0.552 2.698; C 1.382 -0.471 2.295; H 0.969 1.534 2.859; H -0.288 0.291 3.362; H -0.139 0.792 1.616; H 1.104 -1.511 2.401; H 2.366 -0.263 1.895"}}, "rates": {"method": "Transition-state theory for this one path, with no tunnelling or recrossing. It's capped where the step or its reverse would outrun the collisions of hard spheres 5 Å across. It's the forward rate alone, in the high-pressure limit, so a small molecule at a reactor's pressure can be far slower, and a surface far faster. The rates aren't checked against measurements, and an error of 10 kJ/mol changes one 8-fold at 300 °C. The methods share their entropies, whose error can be tenfold too, and isn't in the spread.", "200 °C": {"log10_of_the_rate_per_s": {"ωB97M-V": -16.7, "PBE0-D3(BJ)": -14.7, "r²SCAN-D4": -12.7, "ωB97M(2)": -16.8, "CCSD(T)": -15.0}, "spread_across_methods_in_powers_of_ten": 4.1, "in_ωB97M-V": {"set_by": "the saddle", "ΔH_kJ_per_mol": 267, "log10_of_the_prefactor_of_exp(−ΔH/RT)_per_s": 12.8}}, "300 °C": {"log10_of_the_rate_per_s": {"ωB97M-V": -11.5, "PBE0-D3(BJ)": -9.8, "r²SCAN-D4": -8.2, "ωB97M(2)": -11.5, "CCSD(T)": -10.1}, "spread_across_methods_in_powers_of_ten": 3.4, "in_ωB97M-V": {"set_by": "the saddle", "ΔH_kJ_per_mol": 267, "log10_of_the_prefactor_of_exp(−ΔH/RT)_per_s": 12.9}}, "400 °C": {"log10_of_the_rate_per_s": {"ωB97M-V": -7.8, "PBE0-D3(BJ)": -6.4, "r²SCAN-D4": -5.0, "ωB97M(2)": -7.8, "CCSD(T)": -6.6}, "spread_across_methods_in_powers_of_ten": 2.9, "in_ωB97M-V": {"set_by": "the saddle", "ΔH_kJ_per_mol": 267, "log10_of_the_prefactor_of_exp(−ΔH/RT)_per_s": 13.0}}}, "species": [{"species": "SeHEt", "name": "ethylhydridoselenium", "formula": "C2H6Se", "spin": "singlet", "starts_relaxed": {"by the learned potential": 24, "by DFT, until clearly higher": 2}, "in_PBE0-D3(BJ)": {"bonds_to_the_centre": [{"ligand": "H", "count": 1, "distances_Å": {"Se–H": 1.467}, "bond_order": 0.98, "relaxed_force_constant_N_per_m": 344, "ligand's_intrinsic_charge_e": 0.06}, {"ligand": "Et", "count": 1, "distances_Å": {"Se–C": 1.957}, "bond_order": 1.0, "relaxed_force_constant_N_per_m": 242, "ligand's_intrinsic_charge_e": -0.02}], "angles_degrees": {"C–Se–H": [95]}, "centre's_charge_e": {"intrinsic": -0.04, "Bader": 0.15}, "dipole_moment_D": 1.55, "highest_filled_level_eV": -6.46, "orbital_gap_eV": 6.08, "zero_point_energy_kJ_per_mol": 192.7, "entropy_at_298_K_J_per_mol_K": 304, "strongest_harmonic_infrared_bands_[cm⁻¹,km/mol]": [[1269, 28], [2422, 18], [3042, 27], [3114, 24], [3150, 15]], "atoms_Å": "Se 0.000 0.000 0.000; H -1.446 -0.245 0.025; C -0.427 -0.285 -2.871; C 0.019 0.710 -1.824; H -0.355 0.155 -3.870; H 0.190 -1.184 -2.847; H -1.463 -0.587 -2.713; H -0.586 1.615 -1.835; H 1.058 1.006 -1.970"}}, {"species": "SeH2", "name": "selenium dihydride", "formula": "H2Se", "spin": "singlet", "starts_relaxed": {"by the learned potential": 8, "by DFT, until clearly higher": 3}, "in_PBE0-D3(BJ)": {"bonds_to_the_centre": [{"ligand": "H", "count": 2, "distances_Å": {"Se–H": 1.464}, "bond_order": 0.99, "relaxed_force_constant_N_per_m": 351, "ligand's_intrinsic_charge_e": 0.09}], "angles_degrees": {"H–Se–H": [91]}, "centre's_charge_e": {"intrinsic": -0.17, "Bader": 0.18}, "dipole_moment_D": 0.64, "highest_filled_level_eV": -7.11, "orbital_gap_eV": 6.62, "zero_point_energy_kJ_per_mol": 35.6, "entropy_at_298_K_J_per_mol_K": 219, "strongest_harmonic_infrared_bands_[cm⁻¹,km/mol]": [[1059, 2], [2441, 8], [2455, 7]], "atoms_Å": "Se 0.000 0.000 0.000; H -1.178 -0.353 -0.796; H -0.634 1.249 0.429"}}, {"species": "C2H4", "name": "ethylene", "formula": "C2H4", "smiles": "C=C", "spin": "singlet"}], "run_times": ["search over shapes, conformers and spins, with the learned potential OrbMol-v2, 3 runs (3 to 9 atoms): 10 to 32 s each on 4 vCPUs (AMD EPYC, Intel Xeon).", "PBE0-D3(BJ) relaxations and vibrations, in the DFT code, 3 runs (3 to 9 atoms): 10 to 59 s each on 4 vCPUs (AMD EPYC).", "single points in four functionals, with PBE0's charges and bond orders, in the DFT code, 4 runs (3 to 9 atoms): 9 to 106 s each on 4 vCPUs (AMD EPYC).", "CCSD(T) in a triple-zeta basis, and MP2 in a quadruple-zeta one, in the DFT code, 2 runs (9 atoms): 19 to 60 s each on 8 vCPUs (AMD EPYC, Intel Xeon).", "CCSD(T) in a triple-zeta basis, and MP2 in a quadruple-zeta one, in the DFT code, 2 runs (3 to 6 atoms): 4 to 5 s each on 4 vCPUs (AMD EPYC).", "search for the saddle point, with the learned potential OrbMol-v2 (9 atoms): 105 s on 4 vCPUs (AMD EPYC).", "PBE0-D3(BJ) saddle search and vibrations, in the DFT code (9 atoms): 178 s on 4 vCPUs (AMD EPYC)."]}